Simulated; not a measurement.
{"formula": "SrAu2F8", "space_group": "I-4", "property": "Mössbauer parameters", "of": {"nucleus": "197Au"}, "method": {"name": "r²SCAN", "program": "dft", "known_error": "Those of linear gold(I) were 11 to 38% too small, and those of square-planar gold(III) up to 1.9 mm/s off, most of all where the measured one is near zero."}, "notes": ["Spin–orbit coupling is left out, which can move the gradients at and beside Au. In our tests it moved some heavy elements' by next to nothing, and Bi's in Bi₂Se₃ by over half.", "The remaining notes are on the crystal's structure and ground state.", "In our tests on compounds of Rh, Ir, Pd, Pt or Au with oxygen or a halogen, the gap in r²SCAN was typically 30 to 50% narrower than HSE06's, which may itself be too wide.", "With spin–orbit coupling a gap in r²SCAN is usually too narrow, so it needn't be nearer the real one than the gap without."], "caution": "The crystal's structure or ground state is in some doubt; see the notes after the results.", "values": {"sites": {"Au": {"isomer_shift_mm_per_s": null, "quadrupole_splitting_mm_per_s": -1.97, "Vzz_1e21_V_per_m2": -18.5, "asymmetry": 0.2, "Vzz_axis": "at 87° to its shortest bond (to F)"}}}, "structure": {"cell": {"a": 9.549, "c": 7.326}, "sites": [["Sr", "2a", 0, 0, 0], ["Sr", "2c", 0, 0.5, 0.25], ["Au", "8g", 0.1651, 0.225, 0.6226], ["F", "8g", 0.0142, 0.8347, 0.7173], ["F", "8g", 0.0509, 0.7604, 0.2828], ["F", "8g", 0.1005, 0.5904, 0.9618], ["F", "8g", 0.1532, 0.2247, 0.0252]], "relaxed_in": "r²SCAN", "starting_structure": "a calculated one from the Open Quantum Materials Database"}, "ground_state": {"method": "r²SCAN", "program": "dft", "energy_above_hull_meV_per_atom": 0, "magnetic_order": "none"}, "notes_on_the_results": {"notes": ["The parameters are for atoms at rest. Velocities are for the γ ray of 77.3 keV. The splitting has the sign of eQVzz, for the ground level's tabulated quadrupole moment Q of +547 mb (Stone, IAEA, INDC(NDS)-0833, 2021).", "At Au the isomer shift comes out as −0.49 mm/s.", "By Löwdin's projections in the DFT code, Au's d orbitals hold 8.82 electrons, and dxy + dx²−y² − (dxz + dyz)/2 − dz² is −0.90, with z along the axis of Vzz. These counts move charge from anions to cations, so they compare only between sites with like neighbours, and to about 0.03 electron. A positive imbalance makes Vzz more positive, but uneven p orbitals, which aren't counted, often outweigh it.", "The isomer shift is against a source in Pt, from the density at the nucleus by a straight line that is fitted to the measured shifts of 12 sites. It misses those by nearly a fifth of their range, so the shift isn't given as a value.", "The remaining notes are on the crystal's structure and ground state.", "Learned potentials relaxed some other structures of this formula and put them higher, and DFT didn't calculate them, so one may still be lower."]}, "run_times": {"this_property": ["r²SCAN single point with electric field gradients (22 atoms, 108 k-points): 26 s on 4 vCPUs (Intel Xeon).", "r²SCAN single point (22 atoms, 108 k-points): 43 s on 4 vCPUs (AMD EPYC).", "Together these used 4.6 vCPU-minutes."]}}